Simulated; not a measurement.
{"formula": "RuPSe", "space_group": "P2_1/c", "property": "electronic permittivity and Born charges", "method": {"name": "HSE06 perturbation theory, with the ions held, on the structure from r²SCAN", "program": "dft", "known_error": "In our tests of HSE06 on 19 crystals without moments, the electronic permittivity was typically 2% from the measured one, and at worst 35% too low."}, "notes": ["Those differ slightly, which adds to the error of any difference between the runs, and can by itself fail a check.", "The structure's stability wasn't tested in HSE06."], "caution": "Some of these results are doubtful; see the notes after them.", "structure": {"cell": {"a": 5.937, "b": 5.948, "c": 6.016, "beta": 112.01}, "sites": [["Ru", "4e", 0.2355, 0.0098, 0.2102], ["P", "4e", 0.3553, 0.1282, 0.6203], ["Se", "4e", 0.1657, 0.6234, 0.308]], "relaxed_in": "r²SCAN", "starting_structure": "a calculated one from the Materials Project"}, "values": {"electronic_permittivity": null, "refractive_index": null, "principal_refractive_indices": null, "birefringence": null, "reflectance_below_the_gap": null, "electronic_polarisability_Å3_per_formula_unit": null, "electronic_permittivity_tensor": null, "born_charges_e": null}, "ground_state": {"method": "r²SCAN", "program": "dft", "energy_above_hull_meV_per_atom": 157, "magnetic_order": "none"}, "notes_on_the_results": {"notes": ["The numbers that follow are only as calculated, and are too unsure to count as results. The response to a field didn't converge with the k-points of our usual mesh, and no finer one was run.", "Electronic permittivity ε∞, with the ions held: 15.20 along b, and from 15.55 to 16.16 in the plane of a and c, with a mean of 15.64. Well below the gap and above the vibrations, the mean gives a refractive index of 3.954, and the birefringence is 0.121.", "Born charges in e, as means over directions: Ru −5.09 (principal values −5.78, −5.11 and −4.37), P +3.12 (principal values +2.30, +3.46 and +3.60), Se +1.97 (principal values +1.52, +2.05 and +2.34).", "Where the gap without exact exchange is narrow or closed, as it is here, HSE06's electronic permittivity can be far off.", "The remaining notes are on the crystal's structure and ground state.", "The crystal lies 157 meV per atom above another structure of this formula, one from our own calculations in space group P2_1/c too but with its atoms arranged differently.", "In r²SCAN, a gap as narrow as this crystal's is often half the real one, or less."]}, "run_times": {"this_property": ["HSE06 single point (12 atoms, 40 k-points): 23 s on 16 vCPUs (AMD EPYC).", "HSE06 DFPT permittivity and Born charges with their ground state (12 atoms, 40 k-points): 20 min on 16 vCPUs (AMD EPYC).", "r²SCAN DFPT permittivity and Born charges with their ground state (12 atoms, 40 k-points): 87 s on 16 vCPUs (AMD EPYC).", "r²SCAN DFPT permittivity and Born charges with their ground state (12 atoms, 120 k-points, further k-points of its own for the field's response): 99 s on 16 vCPUs (AMD EPYC).", "Together these used 6.2 vCPU-hours."]}}